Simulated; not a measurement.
{"formula": "SiSeS", "space_group": "C2/m", "property": "point defect", "of": {"defect": "F on Se's site"}, "method": {"name": "DD-RSH-CAM supercell at one k-point, with the atoms held where r²SCAN+rVV10 left them after a search in PBEsol, and corrected for its size", "program": "VASP 6.6.1, with our DFT code for the band gap and the permittivities, and pydefect 0.10.1 for the correction", "known_error": "Seventeen donors' levels were 0.19 eV from measured ones on average, but the six deeper than 0.1 eV were 0.4 off and the worst 1.7."}, "notes": ["Charges from +1 to −1 were calculated, in a supercell of 48 atoms whose images lie 11.4 Å apart. There, at one mean-value k-point, away from Γ, VASP relaxed eleven defect structures with PBEsol, and then, with r²SCAN+rVV10, the best at each charge that the defect held. A relaxation stops, often at its first step in the second functional, once it is predicted to gain under 4 meV more in the first or 8 meV in the second, and that gain is counted. One that runs out of steps may have up to 50 meV left. The size correction (after Kumagai and Oba) uses a static permittivity of 3.7 to 8.4 by axis.", "Only the nearest neighbours are listed, so longer bonds may be left out.", "The remaining notes are on the crystal's structure and ground state.", "The gap in r²SCAN+rVV10 is typically 20 to 30% too narrow, by our tests."], "caution": "Some of these results are doubtful; see the notes after them.", "values": {"host_band_gap_eV": 3.99, "stable_charges": [1, 0, -1], "transition_levels": [{"charges": "+1/0", "above_valence_band_eV": 2.13, "below_conduction_band_eV": 1.86}, {"charges": "0/-1", "above_valence_band_eV": 3.03, "below_conduction_band_eV": 0.96}]}, "structure": {"cell": {"a": 11.296, "b": 5.684, "c": 5.688, "beta": 120.38}, "sites": [["Si", "4g", 0, 0.2439, 0], ["Se", "4i", 0.3734, 0, 0.6543], ["S", "4i", 0.1137, 0, 0.9046]], "relaxed_in": "r²SCAN+rVV10", "starting_structure": "a calculated one from the Open Quantum Materials Database"}, "ground_state": {"method": "r²SCAN+rVV10", "program": "our DFT code", "energy_above_hull_meV_per_atom": 15, "magnetic_order": "none"}, "notes_on_the_results": {"notes": ["VASP then ran DD-RSH-CAM on three of the defect's structures and on the perfect cell, with the atoms held. Those are the states that were stable in r²SCAN or might become so, and the hybrid hasn't tested any other charge. The valence-band top is the perfect cell's highest level, moved by r²SCAN's step from its k-point to the true top, and the gap of 4.0 eV is DD-RSH-CAM's by our DFT code. DD-RSH-CAM's share of exact exchange falls from 100% at short range to 23% at long range, which is the inverse of the crystal's electronic permittivity, and is half way between at 0.4 Å.", "As the Fermi level rises through the gap, the defect's charge goes from +1 to 0, then −1. (+1/0) lies 2.13 eV above the valence-band top and 1.86 eV below the conduction-band bottom. (0/−1) lies 3.03 eV above the valence-band top and 0.96 eV below the conduction-band bottom.", "Counting from the valence-band top, the study from r²SCAN+rVV10's energies, in HSE06's gap of 3.1 eV, has (+1/0) at 1.54 eV; (0/−1) at 2.40 eV. That puts (+1/0) 1.60 eV and (0/−1) 0.74 eV below HSE06's conduction-band bottom.", "At a charge of +1, it has 1 Si at 1.60 Å, where Se had 2 Si at 2.28 Å (of which 1 Si is now 3.44 Å away), and lies 0.5 Å off the site, and one Si atom has moved 1.5 Å away from the defect's site. At a charge of 0, with one unpaired electron and 48% of the atoms' spin on one Si, it has 1 Si at 1.59 Å, where Se had 2 Si at 2.28 Å (of which 1 Si is now 3.61 Å away), and lies 0.6 Å off the site, and one Si atom has moved 1.3 Å away from the defect's site. At a charge of −1, it has 1 Si at 1.61 Å, where Se had 2 Si at 2.28 Å (of which 1 Si is now 3.95 Å away), and lies 0.7 Å off the site, and one Si atom has moved 1.6 Å away from the defect's site.", "At a charge of +1, DD-RSH-CAM leaves a force of 1.3 eV/Å, net of any in the perfect cell, on an atom, so that state might gain up to some tenths of an eV by relaxing."]}, "run_times": {"this_property": ["Our DFT code, r²SCAN DFPT permittivity and Born charges with their ground state (6 atoms, 120 k-points, further k-points of its own for the field's response): 9 s on 16 vCPUs (AMD EPYC).", "Our DFT code, RPA@r²SCAN dielectric matrix at one q-point with its ground state (6 atoms, 4 k-points, 657 empty bands, 150 eV screening cutoff): 10 s on 16 vCPUs (AMD EPYC).", "Our DFT code, DD-RSH-CAM single point (6 atoms, 60 k-points): 29 s on 16 vCPUs (AMD EPYC).", "Our DFT code, DD-RSH-CAM's screened stand-in single point with band energies, 2 runs (6 atoms, 60 k-points): 33 s (bands at 1 k-point) and 39 s (bands at 3 k-points) on 16 vCPUs (AMD EPYC).", "Our DFT code, r²SCAN single point, 2 runs (6 atoms): 7 s (60 k-points) and 10 s (245 k-points) on 4 vCPUs (AMD EPYC).", "Our DFT code, r²SCAN single point with band energies, 4 runs (6 atoms): from 6 s (60 k-points, bands at 15 k-points) to 10 s (60 k-points, bands at 118 k-points) on 4 vCPUs (AMD EPYC), summing to 30 s.", "Our DFT code, HSE06 single point with band energies, 2 runs (6 atoms, 60 k-points): 33 s (bands at 3 k-points) and 37 s (bands at 1 k-point) on 16 vCPUs (AMD EPYC).", "Our DFT code, r²SCAN DFPT Γ-point phonons, permittivity and Born charges with their ground state (6 atoms, 120 k-points, further k-points of its own for the field's response): 21 s on 16 vCPUs (AMD EPYC).", "pydefect, finite-size charge corrections, 12 runs: 2 to 3 s each on 4 vCPUs, summing to 29 s.", "Its runs, timed or not, include those on the perfect crystal, and the semilocal search for the defect's structures."]}}